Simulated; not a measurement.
{"formula": "RhAsP", "space_group": "P2_1", "property": "relaxed structure and formation energy", "method": {"name": "r²SCAN", "program": "dft", "known_error": "On compounds other than oxides and halides in our tests, it missed measured formation enthalpies by 0.06 eV per atom and volumes by 1.6% on average. Its competing phases and elements may have used any of our builds. Put on one zero, their energies agreed within 0.13 meV per atom in nine of ten, but about one magnetic run in fifty ended in another state."}, "notes": ["A learned potential took the relaxation's first steps, and DFT finished it. No distortion of lower symmetry was looked for, except any that an order of spins or orbitals brings, so the crystal may be unstable against one.", "The hull is built from a list of measured and predicted phases of these elements, in the same method. Most of those were relaxed by a learned potential and then loosely by DFT, which in a few left the potential's cell as it was.", "In our tests the cohesive energies of 22 transition metals missed by 0.4 eV per atom on average, and a compound carries its elements' errors in proportion.", "A label such as Rh1 counts that element's sites, in the structure's order.", "The formation energy is relative to fcc Rh, black As (not its usual form) and black P (measured enthalpies usually start from red P or else from white P, which lies higher)."], "caution": "Some of these results are doubtful; see the notes after them.", "values": {"formation_energy_eV_per_atom": -0.642, "energy_above_hull_meV_per_atom": 12, "cohesive_energy_eV_per_atom": 4.54, "band_gap_eV": 0.53, "gap_is_direct": false, "least_direct_gap_eV": 0.67, "density_g_per_cm3": 7.11, "volume_Å3_per_atom": 16.26, "magnetic_order": "none", "dimensions_of_bonding": 3, "is_polar": true, "nearest_neighbours_Å": {"Rh–P": 2.31, "As–P": 2.34}, "neighbours": {"Rh1": "3 P (1 at 2.32, 1 at 2.33 and 1 at 2.40 Å), 3 As (1 at 2.44, 1 at 2.49 and 1 at 2.51 Å) and 1 Rh at 2.88 Å [RhP₃As₃ octahedron, angles 83 to 105°]", "Rh2": "3 P (1 at 2.31 and 2 at 2.40 Å), 3 As (1 at 2.44, 1 at 2.45 and 1 at 2.53 Å) and 1 Rh at 2.88 Å [RhP₃As₃ octahedron, angles 78 to 105°]", "As1": "1 P at 2.35 Å and 3 Rh (2 at 2.44 and 1 at 2.45 Å)", "As2": "1 P at 2.34 Å and 3 Rh (1 at 2.49, 1 at 2.51 and 1 at 2.53 Å)", "P1": "3 Rh (1 at 2.31, 1 at 2.32 and 1 at 2.33 Å) and 1 As at 2.34 Å", "P2": "1 As at 2.35 Å and 3 Rh at 2.40 Å"}, "lowest_mixture_of_other_formulas": [{"formula": "RhAs2", "space_group": "P2_1/c", "share_of_atoms": 0.5, "formation_energy_eV_per_atom": -0.568, "structure_is_from": "the Materials Project"}, {"formula": "RhP2", "space_group": "P2_1/c", "share_of_atoms": 0.5, "formation_energy_eV_per_atom": -0.741, "structure_is_from": "the Materials Project"}], "energy_above_that_mixture_meV_per_atom": 12}, "structure": {"cell": {"a": 5.934, "b": 5.954, "c": 6.023, "beta": 113.5}, "sites": [["Rh", "2a", 0.22, 0, 0.4701], ["Rh", "2a", 0.2364, 0.5025, 0.9526], ["As", "2a", 0.1641, 0.8805, 0.0642], ["As", "2a", 0.3391, 0.3814, 0.3849], ["P", "2a", 0.1619, 0.6327, 0.5682], ["P", "2a", 0.3443, 0.129, 0.8802]], "relaxed_in": "r²SCAN", "before_relaxation": {"source": "a calculated one from the Alexandria database", "space_group": "P2_1", "cell": {"a": 5.965, "b": 5.994, "c": 6.064, "beta": 113.46}, "sites": [["Rh", "2a", 0.2198, 0, 0.4694], ["Rh", "2a", 0.2372, 0.5018, 0.9511], ["As", "2a", 0.1645, 0.8804, 0.0628], ["As", "2a", 0.3391, 0.3804, 0.3833], ["P", "2a", 0.1619, 0.6333, 0.5669], ["P", "2a", 0.3447, 0.1304, 0.878]]}}, "notes_on_the_results": {"notes": ["With a gap as narrow as this crystal's, r²SCAN can put the wrong valley lowest, as it does in Ge.", "Through its 3 P, each Rh shares corners with 6 Rh (Rh–P–Rh 77 to 126°). That count leaves out As.", "Learned potentials relaxed some other structures of this formula and put them higher, and DFT didn't calculate them, so one may still be lower. The nearest is in space group P2_1/c, and is estimated to lie about 30 meV per atom higher.", "The relaxed crystal is itself among the listed phases, one from Alexandria.", "No moments survive from a start with parallel spins.", "The band gap is indirect, from the zone-boundary point k = (0.5, 0, 0) to a point near k = (0.03, 0, 0.14). The least direct gap lies at the zone-boundary point k = (0.5, 0, 0). Here k is in the reciprocal axes of the conventional cell.", "At its size, the gap in r²SCAN is typically 20 to 40% too narrow, by our tests, and can be under half the real one."]}, "run_times": {"relaxation_and_ground_state": ["The learned potential PET-MAD, first guess at the structure, which DFT may not use (12 atoms): 11 s on 4 vCPUs (AMD EPYC).", "r²SCAN single point, 2 runs (12 atoms): 15 s (192 k-points) and 21 s (48 k-points, spin-polarised) on 4 vCPUs (AMD EPYC).", "r²SCAN single point (12 atoms, 256 k-points): 13 s on 16 vCPUs (AMD EPYC).", "r²SCAN relaxation (12 atoms, 96 k-points, 7 steps): 24 s on 16 vCPUs (Intel Xeon).", "r²SCAN single point with band energies, 2 runs (12 atoms, 120 k-points): 13 s (bands at 70 k-points) and 17 s (bands at 201 k-points) on 16 vCPUs (AMD EPYC).", "r²SCAN single point with band energies (12 atoms, 120 k-points, bands at 10 k-points): 19 s on 4 vCPUs (AMD EPYC).", "Together these used 22 vCPU-minutes."]}}